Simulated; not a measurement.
{"formula": "Ba2IrZn", "space_group": "Amm2", "property": "Bader charges", "method": {"name": "r²SCAN, with Bader's analysis of the density", "program": "our DFT code", "known_error": "In our tests on over 100 crystals, our DFT code's and VASP's mean charges of an element differed by 0.01 e in the median, and by about 0.3 e at most, in perchlorates, where our DFT code's match a calculation with all the electrons."}, "notes": ["Sites are numbered by element in the order of the structure's list, and are given only where an element's atoms differ by 0.05 e or more.", "A Bader charge is not an oxidation state: in a salt it's usually smaller, and in an alloy it also counts how the atoms share the space.", "Our own script averages the atoms' charges, and gives any maximum of the density on a bond between two like atoms of a non-metal or metalloid to those atoms.", "Electrons between the atoms, as in an electride, count as an atom's unless the density has a maximum there.", "The values leave out spin–orbit coupling."], "caution": "The crystal's structure or ground state is in some doubt; see the notes after the results.", "structure": {"cell": {"a": 4.568, "b": 4.714, "c": 11.735}, "sites": [["Ba", "2a", 0, 0, 0], ["Ba", "2b", 0.5, 0, 0.2808], ["Ir", "2a", 0, 0, 0.6804], ["Zn", "2b", 0.5, 0, 0.5916]], "relaxed_in": "r²SCAN", "starting_structure": "a calculated one from the Alexandria database"}, "values": {"mean_charges_e": {"Ba": 1.09, "Ir": -1.71, "Zn": -0.47}, "charges_of_unlike_sites_e": {"Ba1": 1.05, "Ba2": 1.13}, "mean_basin_volumes_Å3": {"Ba": 31.5, "Ir": 37.5, "Zn": 25.8}}, "ground_state": {"method": "r²SCAN", "program": "our DFT code", "energy_above_hull_meV_per_atom": 75, "magnetic_order": "none"}, "notes_on_the_results": {"notes": ["The remaining notes are on the crystal's structure and ground state.", "The crystal lies 75 meV per atom above another structure of this formula, one from OQMD in space group R3m."]}, "run_times": {"this_property": ["Our DFT code, r²SCAN single point with Bader charges (4 atoms, 1,600 k-points): 70 s on 4 vCPUs (Intel Xeon)."]}}